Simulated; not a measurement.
{"formula": "Ba4Sn3O10", "space_group": "I4/mmm", "property": "point defect", "of": {"defect": "Sn vacancy", "site": ["Sn", "2a", 0, 0, 0]}, "method": {"name": "HSE06 supercell at one k-point, with the atoms held where r²SCAN left them after a search in PBEsol, and corrected for its size", "program": "VASP 6.6.1, with our DFT code for the band gap and the permittivities, and pydefect 0.10.1 for the correction", "known_error": "This sort of defect wasn't checked systematically, but donors' levels deeper than 0.1 eV were 0.3 eV from measured ones on average, and anion vacancies' 0.5 eV; it binds localised holes less deeply than our study in r²SCAN, by up to 2 eV in the widest gaps."}, "notes": ["The remaining notes are on the crystal's structure and ground state.", "The gap of an oxide of Zn, Cd, In or tetravalent Sn in r²SCAN is often half the real one."], "caution": "Some of these results are doubtful; see the notes after them.", "values": {"stable_charges": null, "transition_levels": null}, "structure": {"cell": {"a": 4.143, "c": 29.83}, "sites": [["Ba", "4e", 0, 0, 0.2969], ["Ba", "4e", 0, 0, 0.4313], ["Sn", "2a", 0, 0, 0], ["Sn", "4e", 0, 0, 0.1387], ["O", "4c", 0, 0.5, 0], ["O", "4e", 0, 0, 0.0692], ["O", "4e", 0, 0, 0.2078], ["O", "8g", 0, 0.5, 0.1379]], "relaxed_in": "r²SCAN", "starting_structure": "a calculated one from the Alexandria database"}, "ground_state": {"method": "r²SCAN", "program": "our DFT code", "energy_above_hull_meV_per_atom": 0, "magnetic_order": "none"}, "notes_on_the_results": {"notes": ["Charges from +4 to −4 were calculated, in a supercell of 85 atoms whose images lie 9.3 Å apart. There, at one mean-value k-point, away from Γ, VASP relaxed 60 defect structures with PBEsol, and then, with r²SCAN, the best at each charge that the defect held. A relaxation stops, often at its first step in the second functional, once it is predicted to gain under 4 meV more in the first or 8 meV in the second, and that gain is counted. One that runs out of steps may have up to 50 meV left. The size correction (after Kumagai and Oba) uses a static permittivity of 14.9 to 18.6 by axis. Of two sites it is on the one that is lowest at a charge of −4, by 0.50 eV in PBEsol. Its other charges were started only there, and on another site its levels may differ.", "VASP then ran HSE06 on ten of the defect's structures and on the perfect cell, with the atoms held. Those are the states that were stable in r²SCAN or might become so, and the hybrid hasn't tested any other charge. The valence-band top is the perfect cell's highest level, moved by r²SCAN's step from its k-point to the true top, and the gap of 3.1 eV is HSE06's by our DFT code. These values leave out spin–orbit coupling, which hardly changes the ground state's gap.", "Its levels in HSE06 aren't settled, since not every run finished soundly.", "Counting from the valence-band top, the study from r²SCAN's energies, in the same gap, has (+4/+3) at 0.31 eV; (+3/+1) at 0.71 eV; (+1/0) at 1.26 eV; (0/−3) at 1.55 eV; (−3/−4) at 1.75 eV. That study's energy at a charge of −3 isn't plain r²SCAN's, whose self-interaction tends to spread a carrier. The trapped hole's energy is taken from its orbital, as calculated in the same structure without that carrier. Not all of that study's levels are settled.", "These further numbers aren't settled. By HSE06's own states, at +3, +1, 0, −1, −2, −3 and −4, (+3/+1) lies 0.63 eV above the valence-band top, (+1/−1) lies 1.36 eV above the valence-band top, the metastable (−3/−4) lies 1.48 eV above the valence-band top and (−1/−4) lies 1.49 eV below the conduction-band bottom."]}, "run_times": {"this_property": ["Our DFT code, r²SCAN single point (17 atoms, 49 k-points): 8 s on 4 vCPUs (AMD EPYC).", "Our DFT code, HSE06 single point with band energies (17 atoms, 49 k-points, bands at 2 k-points): 71 s on 16 vCPUs (AMD EPYC).", "Our DFT code, r²SCAN single point with band energies (17 atoms, 81 k-points, bands at 4 k-points): 13 s on 4 vCPUs (AMD EPYC).", "Our DFT code, r²SCAN DFPT Γ-point phonons, permittivity and Born charges with their ground state (17 atoms, 81 k-points, further k-points of its own for the field's response): 46 s on 16 vCPUs (AMD EPYC).", "pydefect, finite-size charge corrections, 71 runs: 2 to 9 s each on 4 vCPUs, summing to 3.1 min.", "Its runs, timed or not, include those on the perfect crystal, and the semilocal search for the defect's structures."]}}